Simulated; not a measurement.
{"formula": "Cr3IrB3", "space_group": "Cmcm", "property": "Mössbauer parameters", "of": {"nucleus": "193Ir"}, "method": {"name": "r²SCAN", "program": "dft", "known_error": "These runs use the DFT code's usual PAW data, as the ground state did."}, "notes": ["The hyperfine field rests on the calculated magnetic order, leaves out its orbital and dipolar parts, which can be as large, and isn't given as a value. It has hardly been tested at this nucleus, and may be several times off.", "Spin–orbit coupling is left out, which can move the gradients at and beside Ir. In our tests it moved some heavy elements' by next to nothing, and Bi's in Bi₂Se₃ by over half.", "The gradients are those of the magnetic state, whose order, uneven filling of the orbitals or slight distortion can give a site a gradient or an asymmetry that the structure's symmetry forbids.", "The remaining notes are on the crystal's structure and ground state.", "r²SCAN puts the magnetic metals Cr, Fe and Co too low in energy beside many of their compounds, so one that has been made can seem unstable, most of all where that element is among its competing phases.", "r²SCAN can give a metal moments that are too large, or that the real one lacks, and can choose the wrong order."], "structure": {"cell": {"a": 2.892, "b": 8.418, "c": 11.337}, "sites": [["Cr", "4c", 0, -0.0006, 0.25], ["Cr", "8f", 0, 0.2823, 0.1183], ["Ir", "4a", 0, 0, 0], ["B", "4c", 0, 0.7056, 0.25], ["B", "8f", 0, 0.4136, 0.625]], "relaxed_in": "r²SCAN", "starting_structure": "a guess, made by putting other elements into a known structure and scaling its cell"}, "values": {"sites": {"Ir": {"isomer_shift_mm_per_s": 0.52, "quadrupole_splitting_mm_per_s": 4.43, "Vzz_1e21_V_per_m2": 27.0, "asymmetry": 0.63, "Vzz_axis": "along a", "contact_hyperfine_field_T": null}}}, "ground_state": {"method": "r²SCAN", "program": "dft", "energy_above_hull_meV_per_atom": 99, "magnetic_order": "antiferromagnetic"}, "notes_on_the_results": {"notes": ["The parameters are for atoms at rest. Velocities are for the γ ray of 73 keV. The splitting has the sign of eQVzz, for the ground level's tabulated quadrupole moment Q of +751 mb (Stone, IAEA, INDC(NDS)-0833, 2021).", "At Ir the calculation gives a contact hyperfine field of zero.", "By Löwdin's projections in the DFT code, Ir's d orbitals hold 7.80 electrons, and dxy + dx²−y² − (dxz + dyz)/2 − dz² is +0.23, with z along the axis of Vzz. These counts move charge from anions to cations, so they compare only between sites with like neighbours, and to about 0.03 electron. A positive imbalance makes Vzz more positive, but uneven p orbitals, which aren't counted, often outweigh it.", "The isomer shift is against Ir metal, from the density at the nucleus by a straight line that is fitted to the measured shifts of 7 sites. So few sites make the known error itself unsure, and five of them are complex ions, which we calculated in salts of our own choice."]}, "run_times": {"this_property": ["r²SCAN single point with electric field gradients (14 atoms, 1,440 k-points, spin-polarised): 2.6 min on 16 vCPUs (Intel Xeon).", "r²SCAN single point with electric field gradients on a coarser k-mesh as a check (14 atoms, 648 k-points, spin-polarised): 4.5 min on 4 vCPUs (Intel Xeon).", "r²SCAN single point (14 atoms, 648 k-points, spin-polarised): 74 s on 16 vCPUs (AMD EPYC).", "Together these used 80 vCPU-minutes."]}}